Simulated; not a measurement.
{"formula": "Zr2Pd2Au", "space_group": "Cmcm", "property": "plasma frequency and Fermi velocity", "method": {"name": "r²SCAN", "program": "The DFT code and BoltzTraP2 26.3.1", "known_error": "In our tests on 28 metals, its plasma frequencies missed the measured ones by 13% in the median and were mostly too high, most of all in the magnets Fe and FeSn, at 1.7 and 2.6 times the measured."}, "notes": ["BoltzTraP2 interpolated the bands from 516 irreducible k-points. The sums over the Fermi surface are at 300 K, without spin–orbit coupling. The plasma frequency is Drude's, unscreened. All electrons are taken to have one mean free path λ, which isn't calculated. Correlations that make electrons heavier are left out."], "values": {"plasma_frequency_eV": 3.39, "rms_fermi_velocity_1e5_m_per_s": 3.86, "resistivity_times_mean_free_path_1e-16_ohm_m2": 18.0, "lowest_plasma_frequency_eV": 3.34, "highest_plasma_frequency_eV": 3.44, "resistivity_times_mean_free_path_along_best_axis_1e-16_ohm_m2": 16.2, "resistivity_times_mean_free_path_along_worst_axis_1e-16_ohm_m2": 19.8}, "structure": {"cell": {"a": 14.987, "b": 4.981, "c": 4.907}, "sites": [["Zr", "8g", 0.1133, 0.2353, 0.25], ["Pd", "8g", 0.1982, 0.7271, 0.25], ["Au", "4c", 0, 0.7049, 0.25]], "relaxed_in": "r²SCAN", "starting_structure": "a calculated one, made by putting other elements into a structure from the Materials Project or the Crystallography Open Database and relaxing it with the learned potential PET-OMat"}, "ground_state": {"method": "r²SCAN", "program": "dft", "energy_above_hull_meV_per_atom": 37, "magnetic_order": "none"}, "notes_on_the_results": {"notes": ["The plasma frequency is 3.44 eV along c, 3.40 along b and 3.34 along a, with a root mean square of 3.39. On their own k-mesh, these sums have 0.54 states per eV and atom at the Fermi level.", "The resistivity times λ is 16.2 × 10⁻¹⁶ Ω m² along a, 18.4 along c and 19.8 along b, with a harmonic mean of 18.0."]}, "run_times": {"this_property": ["r²SCAN single point with band energies, 5 runs (10 atoms, 240 k-points): from 10 s (bands at 84 k-points) to 24 s (bands at 320 k-points) on 16 vCPUs (AMD EPYC), summing to 80 s.", "BoltzTraP2, band interpolation and Boltzmann transport, 3 runs (10 atoms, 6 bands): from 3 s (84 irreducible k-points) to 5 s (516 irreducible k-points) on 4 vCPUs (Intel Xeon), summing to 11 s.", "Together these used 22 vCPU-minutes."]}}